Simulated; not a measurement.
{"formula": "Ca4LaPd5", "space_group": "P4/mmm", "property": "orbital make-up of the electronic states", "method": {"name": "r²SCAN, with Löwdin's projections of the states", "program": "our DFT code", "known_error": "In our tests on 61 crystals, our DFT code and VASP agreed within 0.05 eV on a centre and 1 point on a share nine times in ten, but another choice of orbitals often changes a share by 10 to 60% of itself, and typically moves a centre by 0.1 eV, or by 0.3 for an early metal's d and 0.7 for a metal's p."}, "notes": ["Our DFT code projects the states on free atoms' orbitals, made orthogonal by Löwdin's method, and our own script averages over energy, so counts and shares are approximate.", "A shell's centre is the mean energy of the middle 80% of its filled states, over all its element's atoms, and its marks are the means around their 10% and 90% points. Its count includes its share of the bonds, so a formally empty shell has one too.", "Energies are from the Fermi level, and states are counted down to −12 eV, or −17 for La 5d. A shell may have gaps between its marks, so its centre is a mean and needn't be a level. Weight in a distant band can pull a mark far out, and the centre too.", "Densities of states are of both spins, and are converged to about 5%, except beside narrow peaks and in dips. Those at the Fermi level are averaged over about 0.1 eV, so beside a steep edge they take in its tail.", "The rest of the states lies in shells that aren't named, such as most elements' outer s, or in no orbital, as between the atoms. Most metals' empty p shells aren't projected on, so their neighbours' counts and shares take in part of that weight.", "The empty d shell of Ca is projected on for the shares, and not for the counts.", "The d shells of Ca and La are wide enough to take in part of the neighbours' states, so their weight in the filled states and at the Fermi level can be too high.", "The f shell of La is empty in the free atom, so its count is mixed in from other states, and its weight in the filled states and at the Fermi level depends much on the projection."], "values": {"filled_shells": {"La 5d": {"electrons_per_atom": 2.2, "centre_eV": -2.47, "lower_mark_eV": -4.0, "upper_mark_eV": -0.5}, "La 4f": {"electrons_per_atom": 0.2, "centre_eV": -2.38, "lower_mark_eV": -3.7, "upper_mark_eV": -0.4}, "Pd 4d": {"electrons_per_atom": 9.6, "centre_eV": -2.83, "lower_mark_eV": -3.5, "upper_mark_eV": -2.1}}, "states_at_the_fermi_level_per_eV_per_atom": 0.32, "mean_states_per_eV_per_atom_in_ranges_from_the_fermi_level": {"−1.5 to 0 eV": 0.39, "−0.3 to 0 eV": 0.33, "0 to 0.3 eV": 0.38, "0 to 1.5 eV": 0.59}, "shares_at_the_fermi_level_percent": {"Ca 3d": 29, "La 5d": 17, "Pd 4d": 16, "La 4f": 2, "the rest": 36}, "states_at_the_fermi_level_per_eV_per_atom_of_its_element": {"Ca 3d": 0.23, "La 5d": 0.54, "La 4f": 0.066, "Pd 4d": 0.11}}, "structure": {"cell": {"a": 3.548, "c": 17.659}, "sites": [["Ca", "2g", 0, 0, 0.207], ["Ca", "2g", 0, 0, 0.4024], ["La", "1a", 0, 0, 0], ["Pd", "1d", 0.5, 0.5, 0.5], ["Pd", "2h", 0.5, 0.5, 0.1032], ["Pd", "2h", 0.5, 0.5, 0.3042]], "relaxed_in": "r²SCAN", "starting_structure": "a calculated one from the Alexandria database"}, "ground_state": {"method": "r²SCAN", "program": "our DFT code", "energy_above_hull_meV_per_atom": 25, "magnetic_order": "none"}, "notes_on_the_results": {"notes": ["Within 1.5 eV of the Fermi level the density of states, per eV and atom and averaged over about 0.1 eV, is highest (0.80) at +1.05 eV. Within 1.5 eV of the Fermi level it is lowest (0.29) at −0.30 eV."]}, "run_times": {"this_property": ["Our DFT code, r²SCAN single point with density of states, 2 runs (10 atoms, 300 k-points, 1,444-point k-mesh for the density of states): 20 to 23 s each on 16 vCPUs (AMD EPYC).", "Of these, the runs added for the analysis of the shells (methods run: r²SCAN) used 5.3 vCPU-minutes.", "Of these, the runs added for the analysis of the Fermi level (methods run: r²SCAN) used 6.1 vCPU-minutes.", "A calculation may also rest on runs that weren't added for it."]}}